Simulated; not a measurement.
{"formula": "Tl2(C2H2O4)(C2O4)", "space_group": "P2_1/c", "property": "spin–orbit splittings at the band edges", "method": {"name": "r²SCAN with spin–orbit coupling", "program": "dft", "known_error": "In our tests on 11 semiconductors with no atom heavier than tellurium, r²SCAN's split-off energies were typically 5% under the measured ones (in Carrier and Wei, arXiv:cond-mat/0403409), while its gaps are usually too narrow, and its spin splittings have had only one test against measurement (Sakano et al., arXiv:1205.3005)."}, "notes": ["The bands, and so the gap, were made self-consistent with spin–orbit coupling, with no atom moved.", "The crystal has an inversion, which with time reversal keeps every level twofold, so no band's spins are split.", "Coordinates of k are in the reciprocal axes of the conventional cell.", "The remaining notes are on the crystal's structure and ground state.", "The gap in r²SCAN+rVV10 is typically 20 to 30% too narrow, by our tests."], "structure": {"cell": {"a": 10.292, "b": 6.253, "c": 6.119, "beta": 94.35}, "sites": [["Tl", "4e", 0.1979, 0.0443, 0.4504], ["H", "4e", 0.2989, 0.571, 0.4359], ["C", "4e", 0.0567, 0.5493, 0.4406], ["C", "4e", 0.4907, 0.5881, 0.4114], ["O", "4e", 0.0306, 0.6816, 0.2915], ["O", "4e", 0.1697, 0.0157, 0.0063], ["O", "4e", 0.371, 0.65, 0.3614], ["O", "4e", 0.4173, 0.164, 0.1749]], "relaxed_in": "r²SCAN+rVV10", "starting_structure": "a calculated one from the Materials Project"}, "values": {"r²SCAN_gap_without_the_coupling_eV": 3.12, "r²SCAN_gap_with_the_coupling_eV": 3.1, "valence_top_at": "near k = (0, 0, 0.46)", "conduction_bottom_at": "Γ", "valence_spin_splitting_meV": 0, "valence_spin_splitting_coefficient_α_eV_Å": 0, "conduction_spin_splitting_meV": 0, "conduction_spin_splitting_coefficient_α_eV_Å": 0}, "ground_state": {"method": "r²SCAN+rVV10", "program": "dft", "energy_above_hull_meV_per_atom": 81, "magnetic_order": "none"}, "notes_on_the_results": {"notes": ["Without the coupling, neither edge is a threefold level that lies clear of the other bands, so no split-off energy is given."]}, "run_times": {"this_property": ["r²SCAN single point (32 atoms, 24 k-points): 15 s on 4 vCPUs (AMD EPYC).", "r²SCAN single point (32 atoms, 96 k-points): 15 s on 16 vCPUs (AMD EPYC).", "r²SCAN single point with band energies, 3 runs (32 atoms, 24 k-points): from 8 s (bands at 25 k-points) to 19 s (bands at 85 k-points) on 16 vCPUs (AMD EPYC), summing to 37 s.", "r²SCAN+SOC single point with band energies (32 atoms, 24 k-points, with a search for the band edges over many further k-points): 22 s on 16 vCPUs (AMD EPYC).", "Together these used 21 vCPU-minutes."]}}